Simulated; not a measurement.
{"formula": "La3MgAl2O9", "space_group": "P-3m1", "property": "Bader charges", "method": {"name": "r²SCAN, with Bader's analysis of the density", "program": "our DFT code", "known_error": "In our tests on over 100 crystals, our DFT code's and VASP's mean charges of an element differed by 0.01 e in the median, and by about 0.3 e at most, in perchlorates, where our DFT code's match a calculation with all the electrons."}, "notes": ["Sites are numbered by element in the order of the structure's list, and are given only where an element's atoms differ by 0.05 e or more.", "A Bader charge is not an oxidation state: in a salt it's usually smaller, and in an alloy it also counts how the atoms share the space.", "Our own script averages the atoms' charges, and gives any maximum of the density on a bond between two like atoms of a non-metal or metalloid to those atoms.", "Electrons between the atoms, as in an electride, count as an atom's unless the density has a maximum there.", "The remaining notes are on the crystal's structure and ground state.", "r²SCAN can give a metal moments that are too large, or that the real one lacks, and can choose the wrong order."], "caution": "The crystal's structure or ground state is in some doubt; see the notes after the results.", "values": {"mean_charges_e": {"La": 2.16, "Mg": 1.75, "Al": 2.59, "O": -1.49}, "charges_of_unlike_sites_e": {"O1": -1.55, "O2": -1.46}, "mean_basin_volumes_Å3": {"La": 17.1, "Mg": 4.0, "Al": 3.0, "O": 11.9}}, "structure": {"cell": {"a": 5.402, "c": 6.667}, "sites": [["La", "1a", 0, 0, 0], ["La", "2d", "1/3", "2/3", 0.3381], ["Mg", "1b", 0, 0, 0.5], ["Al", "2d", "1/3", "2/3", 0.8389], ["O", "3e", 0.5, 0, 0], ["O", "6i", 0.1722, 0.8278, 0.6748]], "relaxed_in": "r²SCAN", "starting_structure": "a calculated one from the Alexandria database"}, "ground_state": {"method": "r²SCAN", "program": "our DFT code", "energy_above_hull_meV_per_atom": 77, "magnetic_order": "ferromagnetic", "kind_of_order_is_decided_in_this_method": false}, "notes_on_the_results": {"notes": ["The remaining notes are on the crystal's structure and ground state.", "The magnetic order is undecided, since a rougher run with opposed spins, which are slight within the atomic spheres, ended near or below parallel spins and wasn't followed up.", "The ground state's Fermi level lies about 0.2 eV below a gap of about 3.7 eV, with 1 hole between them for every 15 atoms. The crystal's carriers and moments are those of holes in its anions' p bands. A functional without exact exchange spreads such holes too far, and so can a hybrid on the same symmetric structure. A real crystal would probably trap them, on single anions or in bonds between two, and not be a magnetic metal."]}, "run_times": {"this_property": ["Our DFT code, r²SCAN single point with Bader charges (15 atoms, 486 k-points, spin-polarised): 27 s on 16 vCPUs (Intel Xeon)."]}}